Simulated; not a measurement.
{"step": "CHNH2* → CHNH* + H*", "face": "η₂-CuAl(001)", "about": "Part of a network of reactions for the thermal atomic layer deposition of CuAl on itself. The slab was cut from the crystal at rev-vdW-DF2's lattice (a = 12.064, b = 4.085, c = 6.914 Å), and is 11.3 Å thick, with its lowest 70% of atoms held and Al and Cu outermost. That cell is monoclinic, with β = 124.9°. In rev-vdW-DF2 it had the lowest surface energy of 43 endings of 6 low-index faces that aren't polar, each in its smallest cell, at chemical potentials midway between those of the film's equilibria with its two neighbouring solids. In rev-vdW-DF2's tests of this slab with Cl, CO and an adatom, a finer k-mesh than the energies' moved an energy of adsorption by up to 0.02 eV (1.6%), a wider cell (where the site was the same) by 0.01 eV (1.1%), and more held layers by 0.05 eV (3.6%), where the percentages are of those energies' mean size. The film is taken to be this form of the crystal, though it may grow in another, or be amorphous.", "method": "Plane-wave PAW DFT in our DFT code. rev-vdW-DF2 made the structures and vibrations, from starts that learned potentials proposed, and r²SCAN+rVV10, optB88-vdW and RPBE are single points on those structures. optB88-vdW is close kin to rev-vdW-DF2, so their agreement shows little, and RPBE has no dispersion, so it binds large fragments too weakly. A star marks what is adsorbed. Each fragment is alone in its cell on a clean face, where a film that grows is crowded and rough. Energies are electronic, with no zero-point energy unless they say so. The slab is Al60Cu55, with its lowest 80 atoms held, in a cell of 1.23 nm² by 27.5 Å, with a dipole correction. Its k-mesh is 2×2 shifted for structures and 3×3 shifted for energies, which are extrapolated from a Gaussian smearing of 0.2 eV. Each energy had a search for lower electronic states. rev-vdW-DF2's also tested for a magnet, and the other methods have spin only where it found one. Wavenumbers are with the slab held still, so by the reduced mass the stretch of a bond to one of its atoms is too low, by up to about half where that atom is much the lighter. Reactants and products are each at their lowest found, and apart, from runs that aren't among those timed here. Atoms count as bonded within 1.22 times the sum of their covalent radii plus 0.1 Å, and hollows of different stacking aren't told apart.", "search": "The learned potential PET-MAD began 18 scans and 40 guesses with the bonds half made, and refined the lowest, which it also tried at 24 other places. Another learned potential climbed from 32 copies of the lowest tops. DFT tried 4 of the lowest paths, and a lower one may exist. Moves between sites and conformers are taken to be faster than the step. One calculator jumped between all these structures, which is the likely cause of any warning on its trajectory's energy.", "known_errors": ["Against 15 barriers of small molecules on Ru, Rh, Ir and NiAl, derived from measurements (three are those of functionals that match molecular beams, one of them RPBE), the mean absolute error was 0.41 eV (46% of the mean size) in rev-vdW-DF2, 0.50 (55%) in r²SCAN+rVV10, 0.35 (39%) in optB88-vdW and 0.16 (18%) in RPBE. On average rev-vdW-DF2 put the 7 from the gas 0.56 eV (77%) too low, the 5 splittings on the surface 0.29 eV (31%) too low and the 3 recombinations 0.28 eV (22%) too high. In rev-vdW-DF2, 29 differences between them of over 0.2 eV (0.87 on average) were 58% off, and 86% had the right sign. So rev-vdW-DF2 missed our pass mark (0.2 eV and 25%, with differences under 50% off and 85% right in sign). RPBE met it. Trends between faces are barely tested. No measured case had a halogen, a precursor or a large ligand, or was on Mo or a silicide.", "A random 162 steps were searched again on PET-MAD alone, about three times as hard and from another seed. In rev-vdW-DF2 its top was over 0.1 eV lower (about 14% of a typical barrier) in 24, and that much higher in 11. Only 10 of the lower ones were converged saddles that lead to the products, and those were at most 0.5 eV lower.", "As a test of the program alone, VASP made r²SCAN+rVV10 single points on the same structures for 1099 steps of smaller fragments without spin. Its barriers differed from our DFT code's by a mean 0.004 eV (0.6% of their mean size), and by at most 0.03."], "outcome": "The top is a saddle that was converged on DFT's forces, with a negative curvature along its mode. DFT relaxations from its two sides gave the structures before and after it. Those could stop at 0.05 eV/Å, so either may be a shelf and no true minimum.", "top_above_the_reactants_eV": {"rev-vdW-DF2": 0.98, "r²SCAN+rVV10": 1.08, "optB88-vdW": 0.99, "RPBE": 1.0, "range": "0.10 eV, 10% of their mean size (0.10 eV without RPBE)"}, "reaction_energy_eV": {"rev-vdW-DF2": -0.16, "r²SCAN+rVV10": -0.17, "optB88-vdW": -0.24, "RPBE": -0.21, "range": "0.08 eV, 41% of their mean size (0.08 eV without RPBE)", "signs": "agree"}, "rates": {"about": "By transition-state theory, at kT/h over the highest in free energy of the top and the two sides, with no tunnelling, diffusion or count of equivalent paths. Where two fragments meet, a constant is per site, and is to be multiplied by both coverages. The adsorbate's atoms vibrate harmonically on a rigid slab, with imaginary modes and those under 50 cm⁻¹ raised to that, which understates the entropy of what is loosely bound.", "°C": [200, 300, 400], "forward": {"rev-vdW-DF2_zero_point_change_to_the_top_eV": -0.19, "rev-vdW-DF2_prefactor_over_the_top_at_300_°C_per_s": "1.3e+13", "log10_rate_constant_per_s": {"rev-vdW-DF2": [4.7, 6.2, 7.3], "r²SCAN+rVV10": [3.6, 5.3, 6.5], "optB88-vdW": [4.5, 6.1, 7.2], "RPBE": [4.5, 6.0, 7.1], "range": [1.1, 0.9, 0.8], "range_without_RPBE": [1.1, 0.9, 0.8]}}, "backward": {"rev-vdW-DF2_zero_point_change_to_the_top_eV": -0.04, "rev-vdW-DF2_prefactor_over_the_top_at_300_°C_per_s": "4.2e+12", "log10_rate_constant_per_s": {"rev-vdW-DF2": [0.9, 3.0, 4.4], "r²SCAN+rVV10": [-0.3, 2.0, 3.6], "optB88-vdW": [-0.1, 2.2, 3.7], "RPBE": [0.1, 2.3, 3.9], "range": [1.2, 1.0, 0.8], "range_without_RPBE": [1.2, 1.0, 0.8]}}}, "in_rev-vdW-DF2": {"apart": {"CHNH2*": "C to 2 Al; N to 1 Al", "CHNH*": "C to 1 Al; N to 1 Al", "H*": "H to 1 Al"}, "along_the_path": {"before": {"eV_against_the_top_on_the_structures_mesh": -0.95, "parting_N3–H5_Å": 1.03, "bonded": "C to 2 Al; N to 1 Al"}, "top": {"eV_against_the_top_on_the_structures_mesh": 0.0, "parting_N3–H5_Å": 1.29, "bonded": "C to 1 Al; N to 1 Al; H to 1 Al"}, "after": {"eV_against_the_top_on_the_structures_mesh": -1.12, "parting_N3–H5_Å": 2.92, "bonded": "C to 1 Al; N to 1 Al; H to 1 Al"}}, "at_the_top": {"bonds_to_the_slab_Å": {"C1–Al(s)": [1.96], "N3–Al(s)": [2.01], "H5–Al(s)": [1.97]}, "own_bonds_Å": {"C1–H2": 1.1, "C1–N3": 1.39, "N3–H4": 1.03, "N3–H5": 1.29}, "bader_charge_e": -1.32, "bader_charges_e": {"C1": -0.34, "H2": 0.01, "N3": -1.26, "H4": 0.36, "H5": -0.1}, "work_function_eV": {"clean": 4.09, "with_it": 3.95}, "largest_move_of_a_slab_atom_Å": 0.37, "wavenumbers_cm-1": "1115i 160 252 343 393 516 582 739 1050 1098 1165 1285 1332 2971 3319", "structure_Å": "C1 0.00 0.00 1.85; H2 0.03 -0.39 2.88; N3 -0.61 1.25 1.74; H4 -0.65 1.77 2.63; H5 -1.86 1.20 1.45; Al(s) 0.16 -1.14 0.26; Al(s) -0.12 2.30 0.10; Al(s) -3.35 0.85 0.21"}}, "run_times": ["a search for a fragment's poses with the learned potential PET-MAD (120 atoms): 175 s on 16 vCPUs (Intel Xeon).", "a search for a step's saddles with the learned potential PET-MAD (120 atoms): 1,527 s on 16 vCPUs (AMD EPYC).", "rev-vdW-DF2 search for a saddle and its ends in our DFT code, with the learned potential PET-MAD choosing the steps, 2 runs (120 atoms): 1,942 to 2,289 s each on 16 vCPUs (Intel Xeon).", "rev-vdW-DF2 relaxation of a slab in our DFT code (115 atoms): 109 s on 16 vCPUs (Intel Xeon).", "rev-vdW-DF2 single point on a slab in our DFT code, with a search for lower electronic states, 3 runs (115 to 120 atoms): 61 to 696 s each on 16 vCPUs (AMD EPYC, Intel Xeon).", "r²SCAN+rVV10 single point on a slab in our DFT code, with a search for lower electronic states, 2 runs (115 to 120 atoms): 171 to 249 s each on 16 vCPUs (AMD EPYC).", "optB88-vdW single point on a slab in our DFT code, with a search for lower electronic states, 2 runs (115 to 120 atoms): 56 to 266 s each on 16 vCPUs (AMD EPYC, Intel Xeon).", "RPBE single point on a slab in our DFT code, with a search for lower electronic states, 2 runs (115 to 120 atoms): 43 to 65 s each on 16 vCPUs (AMD EPYC).", "searches for saddles and their ends with a learned potential, and not DFT (120 atoms): 19 s on one shared H100.", "rev-vdW-DF2 force constants of an adsorbate by finite differences in our DFT code (120 atoms): 1,039 s on 16 vCPUs (Intel Xeon)."]}